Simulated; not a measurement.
{"formula": "NaSr4Sb3O12", "space_group": "P2_1/c", "property": "large polarons", "method": {"name": "r²SCAN, by Fröhlich's model and Feynman's solution of it, from the band masses, the Born charges and the vibrations at Γ", "program": "dft", "known_error": "In our tests on six simple semiconductors and halides, the electrons' coupling lay within 20% of the value that follows from measurements in five (listed by Devreese, arXiv:cond-mat/0004497) and was half of it in CuCl (whose measured phonon we took from memory), and holes, edges of d or f bands and compounds of Pb, Bi or Po weren't tested."}, "notes": ["Spin–orbit coupling is left out. Where an edge is made of the levels of Sb, other than s levels, it can change that carrier's mass severalfold, and the other values change with the mass.", "Masses are in electron masses, at the polar phonons' energy from each band edge, and α is the Fröhlich coupling. The model leaves out short-range forces, which can trap a carrier whatever its α.", "The remaining notes are on the crystal's structure and ground state.", "The gap in r²SCAN is typically 20 to 30% too narrow, by our tests."], "values": {"electron_frohlich_coupling": 2.32, "electron_polaron_binding_meV": 143, "electron_polaron_mass_m_e": 0.78, "hole_frohlich_coupling": 5.54, "hole_polaron_binding_meV": null, "hole_polaron_mass_m_e": null, "mean_longitudinal_polar_phonon_meV": 60}, "structure": {"cell": {"a": 8.119, "b": 8.103, "c": 11.453, "beta": 134.83}, "sites": [["Na", "2a", 0, 0, 0], ["Sr", "4e", 0.0268, 0.246, 0.2617], ["Sr", "4e", 0.4618, 0.7454, 0.7262], ["Sb", "2b", 0.5, 0, 0], ["Sb", "2c", 0, 0, 0.5], ["Sb", "2d", 0.5, 0, 0.5], ["O", "4e", 0.015, 0.7282, 0.0391], ["O", "4e", 0.2144, 0.5352, 0.9643], ["O", "4e", 0.2393, 0.5353, 0.4667], ["O", "4e", 0.2844, 0.0373, 0.7498], ["O", "4e", 0.3039, 0.0339, 0.2721], ["O", "4e", 0.4863, 0.2499, 0.0288]], "relaxed_in": "r²SCAN", "starting_structure": "a calculated one from the Materials Project"}, "ground_state": {"method": "r²SCAN", "program": "dft", "energy_above_hull_meV_per_atom": 15, "magnetic_order": "none"}, "notes_on_the_results": {"notes": ["ε∞ is 3.71 and ε₀ is 18.1, and 1/ε∞ − 1/ε₀, as a mean over directions, is 0.215. The longitudinal polar modes that screen most lie between 44 and 97 meV.", "Electrons: the conductivity mass is 0.49, and α uses ⟨√m⟩² = 0.49. Summed over the polar modes, α is 2.32, and with a mean phonon of 60 meV the length √(ħ/2mω) is 11.4 Å. The polaron is bound by 143 meV, and its mass is 0.78.", "Holes: the conductivity mass is 2.6, and α uses ⟨√m⟩² = 2.8. Summed over the polar modes, α is 5.54, and with a mean phonon of 59 meV the length √(ħ/2mω) is 4.8 Å. The polaron is bound by 364 meV, and its mass is 18. By direction and band, the masses run from about 1.7 to 5.4 or more, so one mass stands for them only roughly. The polaron's binding and mass count as no value, since so strongly coupled a carrier may well trap itself and hop, which a large polaron's model doesn't describe."]}, "run_times": {"this_property": ["r²SCAN DFPT Γ-point phonons, permittivity and Born charges with their ground state (40 atoms, 3×3×3 k-mesh, further k-points of its own for the field's response): 5.3 min on 16 vCPUs (Intel Xeon).", "r²SCAN single point with band energies (40 atoms, 3×3×3 k-mesh, bands at 105 k-points): 73 s on 16 vCPUs (Intel Xeon).", "Together these used 1.7 vCPU-hours."]}}